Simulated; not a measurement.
{"formula": "Rb6RuF12", "space_group": "R-3", "property": "relaxed structure and formation energy", "method": {"name": "r²SCAN", "program": "dft", "known_error": "On oxides and halides in our tests, it missed measured formation enthalpies by 0.07 eV per atom and volumes by 1% on average. Its competing phases and elements may have used any of our builds. Put on one zero, their energies agreed within 0.13 meV per atom in nine of ten, but about one magnetic run in fifty ended in another state."}, "notes": ["The hull is built from a list of measured and predicted phases of these elements, in the same method. Most of those were relaxed by a learned potential and then loosely by DFT, which in a few left the potential's cell as it was.", "In our tests the cohesive energies of 22 transition metals missed by 0.4 eV per atom on average, and a compound carries its elements' errors in proportion.", "A label such as F1 counts that element's sites, in the structure's order.", "The formation energy is relative to bcc Rb, hcp Ru and F₂ molecules.", "Our list of phases has no other structure of this formula, so none was compared.", "The calculation leaves out spin–orbit coupling, which is strong on Ru, and can change or remove the moments, and with them the order and any gap.", "r²SCAN can choose the wrong magnetic order, or give one to a crystal that really has none."], "caution": "Some of these results are doubtful; see the notes after them.", "structure": {"cell": {"a": 12.033, "c": 11.03}, "sites": [["Rb", "18f", 0.0272, 0.2352, 0.6441], ["Ru", "3a", 0, 0, 0], ["F", "18f", 0.0208, 0.2266, 0.3962], ["F", "18f", 0.0204, 0.1366, 0.9031]], "relaxed_in": "r²SCAN", "before_relaxation": {"source": "a calculated one from the Alexandria database", "space_group": "R-3", "cell": {"a": 12.123, "c": 11.308}, "sites": [["Rb", "18f", 0.0282, 0.2363, 0.6426], ["Ru", "3a", 0, 0, 0], ["F", "18f", 0.0216, 0.2277, 0.3977], ["F", "18f", 0.0259, 0.1398, 0.9036]]}}, "values": {"formation_energy_eV_per_atom": -2.469, "energy_above_hull_meV_per_atom": 70, "cohesive_energy_eV_per_atom": 3.59, "band_gap_eV": 0.07, "gap_is_direct": true, "least_direct_gap_eV": 0.07, "density_g_per_cm3": 3.03, "volume_Å3_per_atom": 24.27, "magnetic_order": "ferromagnetic", "kind_of_order_is_decided_in_this_method": false, "net_moment_μB_per_formula_unit": 4.0, "dimensions_of_bonding": 3, "is_polar": false, "nearest_neighbours_Å": {"Ru–F": 1.87, "Rb–F": 2.63}, "neighbours": {"Rb": "6 F (4 at 2.63 to 2.74 and 2 at 3.08 to 3.39 Å) [1 more F at 3.73 Å]", "Ru": "6 F at 1.87 Å [RuF₆ octahedron]", "F1": "4 Rb at 2.63 to 2.74 Å", "F2": "1 Ru at 1.87 Å and 2 Rb at 3.08 and 3.39 Å"}, "lowest_mixture_of_other_formulas": [{"formula": "RbF", "space_group": "Fm-3m", "share_of_atoms": 0.421, "formation_energy_eV_per_atom": -2.87, "structure_is_from": "the Materials Project"}, {"formula": "RbRuF6", "space_group": "R-3", "share_of_atoms": 0.421, "formation_energy_eV_per_atom": -2.395, "structure_is_from": "our own calculations"}, {"formula": "RbF2", "space_group": "I4/mmm", "share_of_atoms": 0.158, "formation_energy_eV_per_atom": -2.038, "structure_is_from": "Alexandria"}], "energy_above_that_mixture_meV_per_atom": 70}, "notes_on_the_results": {"notes": ["DFT reaches this structure both by itself and after a learned potential has taken the relaxation's first steps. No distortion of lower symmetry was looked for, except any that an order of spins or orbitals brings, so the crystal may be unstable against one.", "The magnetic order is undecided, since the lowest states are too close to rank with confidence.", "The Ru ions lie on a symmetry axis and, by a rough count from the net moment, may have their d level partly filled. Uniform strains that split it led to no clearly lower state, but no run started from a Jahn–Teller distortion that alternates from ion to ion. So r²SCAN could have missed a gap that needs such a distortion, or an order of the orbitals or charges.", "The band gap is direct, at the zone-boundary point k = (0.5, 0.5, 0). Both edges of the gap belong to the minority spin. The conduction bands are as low at Γ, to within 0.01 eV. Here k is in the reciprocal axes of the conventional cell.", "Without a U, the gap in r²SCAN of a compound with moments on an open d shell can be several times too narrow."]}, "run_times": {"relaxation_and_ground_state": ["The learned potential PET-MAD, first guess at the structure, which DFT may not use (19 atoms): 17 s on 4 vCPUs (AMD EPYC).", "r²SCAN single point, 3 runs (19 atoms): from 15 s to 32 s (both of those: 3×3×3 k-mesh, spin-polarised) on 4 vCPUs, summing to 71 s.", "r²SCAN single point, 13 runs (spin-polarised): from 9 s (19 atoms, 81 k-points, light settings) to 65 s (38 atoms, 64 k-points, light settings) on 16 vCPUs (Intel Xeon), summing to 5.6 min.", "r²SCAN relaxation, 4 runs (19 atoms, spin-polarised): from 9 s (54 k-points, 4 steps) to 2.8 min (96 k-points, 9 steps) on 16 vCPUs, summing to 5.9 min.", "r²SCAN single point with band energies, 2 runs (19 atoms, 224 k-points, spin-polarised): 50 s (bands at 36 k-points) and 62 s (bands at 109 k-points) on 16 vCPUs (Intel Xeon).", "Together these used 3.6 vCPU-hours."]}}